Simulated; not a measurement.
{"material": "amorphous SiO₂/largely crystalline HfO₂ with an oxide layer of 50% Mg and 50% Th", "family": "dipole layers between amorphous silica and largely crystalline hafnia", "design": {"dopant": "Th", "codopant": "Mg", "share": 50}, "added_cations_1e14_per_cm2": {"Mg": 3.63, "Th": 3.63}, "method": "Learned potentials made this structure. NEP89 quenched the two films, and PET-MAD relaxed them, and then, with every mass set to 25 u, melted the middle of the stack at 5000 K, held it at 3200 K for 4.5 ps, cooled it to 1400 K in 9 ps and then to 100 K, and relaxed it. r²SCAN at 500 eV (PAW, Γ point, dipole correction) then relaxed it for up to 12 steps, towards 0.12 eV/Å. Atoms tagged 0 stayed where the potentials put them, and those tagged 2 moved as one body. The undoped stacks' and crystalline oxides' values were calculated beforehand in the DFT code, with the same PAW files. A threshold shift is the vacuum step of a blank, which is the same stack with a layer of HfO₂, less this stack's.", "check_against_measurements": "This method missed its check: for six elements, differences between mean shifts were 0.32 V off, where 0.25 was allowed and predicting no change gives 0.44. That supports a large change's direction, and not its size. The other quantities are unchecked. No measured shift was compared for Th.", "limits": "There is no silicon channel, gate metal or fixed charge, and the layer was put at the interface by hand. The potentials have no explicit long-range electrostatics. PET-MAD's energies favour large dipoles more than r²SCAN's do, so it probably exaggerates differences between layers. The slab's free faces can set its gap. The melt's height is fixed by an assumed volume for each oxide, which the added thickness mostly repeats.", "note": "This is one small glass. Its step scatters from glass to glass by 0.6 to 1.2 V, depending on the layer, so only the mean of many is a prediction. A state's shares are as the DFT code divides it among the atoms, and another division would give other shares.", "zero_of_the_shifts": "The blank only adds HfO₂ to HfO₂, which should shift nothing, yet its vacuum step lies 0.26 ± 0.05 V from that of the stack with no layer, for an unknown cause. So the zero of these shifts is unsure by about that much, and those from the blank were mostly more negative than the measured ones.", "threshold_shift_of_all_cells_V": {"mean": -0.279, "standard_error": 0.066, "cells": 128, "mean_from_the_stack_with_no_layer": -0.014}, "r2SCAN": {"vacuum_step_hafnia_less_silica_eV": -1.155, "slab_gap_eV": 4.161, "highest_filled_state_shares": {"Si": 0.0, "O": 0.95, "Hf": 0.04, "Mg": 0.0, "Th": 0.01}, "lowest_empty_state_shares": {"Si": 0.0, "O": 0.43, "Hf": 0.45, "Mg": 0.0, "Th": 0.12}, "threshold_shift_V": 0.304, "largest_force_left_eV_per_angstrom": 0.058, "dopants": {"Mg": {"effective_coordination_number": 4.13, "oxygen_bond_angstrom": 2.048, "share_of_its_oxygens_on_Si": 0.69, "share_of_its_oxygens_on_Hf": 0.56}, "Th": {"effective_coordination_number": 6.19, "oxygen_bond_angstrom": 2.389, "share_of_its_oxygens_on_Si": 0.36, "share_of_its_oxygens_on_Hf": 0.71}}, "Si_O_Si_bridges": 37, "oxygens_on_one_Si": 22, "O_O_bonds": 0}, "structure_from_the_learned_potentials": {"cell_angstrom": [10.5, 10.5, 29.0], "elements": "Si O Si O O O O O O Si O O O O Si Si O Si O Si O O O O Si O Si Si O O Si O O Si Si Si O O O Si O Si O O O Si Si Si Si O O O O O O O O O O O Si Si O O Si O O Si O O O O O O O Hf Hf O O Hf O O O Hf O O Hf O Hf O O Hf O Hf O O Hf Hf O O Hf O O Hf O O O O Hf Hf Hf O O O O O Hf O Hf O O O O O O O O Hf Hf O O O Hf Hf Hf O O O O O O Hf Hf O Mg O Th O O O O O O O Mg Mg O O Th Th O Mg O Th", "tags": "00010100001101010001111001111001111101100101001000011001000111011110001111212111112121212121211111221211212122221112212222211211122122121222122211111111111111111111", "positions_angstrom": [[9.522, 5.212, 6.636], [1.116, 10.161, 7.846], [8.882, 2.516, 6.629], [3.03, 1.447, 12.556], [2.77, 6.05, 5.803], [8.015, 1.766, 17.178], [8.828, 3.955, 5.852], [6.67, 3.954, 9.202], [2.35, 8.626, 5.921], [1.227, 9.735, 6.257], [10.038, 6.098, 13.745], [5.999, 7.976, 12.712], [7.623, 1.512, 6.362], [4.188, 8.176, 10.325], [9.323, 7.994, 6.576], [3.396, 4.456, 9.39], [2.025, 3.406, 5.541], [4.542, 7.228, 9.086], [2.175, 1.933, 7.592], [2.19, 0.362, 11.719], [8.72, 1.134, 10.706], [0.439, 1.793, 9.478], [0.654, 0.198, 12.196], [5.944, 7.46, 8.268], [6.15, 8.318, 6.888], [5.374, 2.223, 13.825], [6.836, 9.259, 12.3], [10.427, 7.963, 9.638], [2.495, 0.503, 10.067], [8.635, 5.38, 8.004], [1.447, 2.0, 6.134], [7.119, 9.48, 10.674], [6.11, 2.214, 11.123], [9.505, 6.782, 15.156], [9.333, 0.937, 16.611], [9.856, 2.344, 10.542], [1.71, 0.561, 5.414], [4.227, 3.088, 9.653], [6.696, 9.914, 18.283], [3.375, 7.465, 6.372], [9.518, 6.581, 5.793], [6.295, 1.678, 12.618], [7.717, 8.217, 6.468], [4.412, 5.708, 9.643], [3.365, 7.484, 7.997], [2.111, 4.739, 6.517], [4.003, 7.519, 15.749], [8.258, 4.146, 8.979], [6.875, 0.624, 7.528], [3.033, 4.495, 7.813], [9.944, 7.774, 8.082], [3.194, 10.351, 17.13], [10.286, 2.621, 12.075], [5.924, 9.937, 6.98], [8.842, 2.826, 8.227], [9.706, 9.326, 10.113], [4.935, 7.755, 5.916], [0.576, 4.932, 7.016], [10.242, 9.147, 5.887], [1.517, 8.176, 10.027], [8.38, 10.189, 9.954], [5.764, 2.67, 9.628], [5.98, 1.523, 8.52], [9.992, 6.68, 10.49], [2.741, 8.123, 11.114], [9.205, 3.899, 10.306], [9.074, 9.864, 16.604], [1.67, 0.915, 8.744], [10.326, 1.927, 6.257], [8.086, 10.448, 8.373], [2.252, 4.341, 10.529], [2.661, 6.804, 12.038], [3.205, 2.043, 18.249], [8.616, 1.234, 19.901], [1.514, 4.634, 23.582], [2.062, 1.813, 16.602], [8.519, 6.079, 22.052], [1.478, 3.501, 19.685], [4.986, 1.033, 19.877], [10.298, 7.757, 19.448], [2.979, 8.513, 14.911], [1.539, 0.747, 19.943], [6.762, 2.244, 21.576], [10.482, 2.115, 19.497], [1.507, 2.191, 23.519], [10.132, 6.343, 18.1], [3.263, 3.486, 23.158], [6.334, 0.271, 15.503], [6.764, 3.493, 23.162], [9.646, 3.775, 18.632], [5.017, 9.885, 23.578], [7.175, 9.026, 16.388], [10.261, 7.486, 21.561], [4.716, 4.024, 14.844], [7.752, 1.981, 13.213], [6.984, 7.288, 17.728], [6.904, 1.376, 18.937], [9.497, 0.858, 13.103], [6.767, 10.213, 21.765], [8.52, 9.891, 23.576], [3.327, 0.035, 19.116], [3.267, 4.957, 21.766], [1.504, 6.387, 19.914], [3.356, 7.07, 19.216], [10.264, 10.212, 21.755], [8.254, 6.312, 19.883], [3.262, 2.236, 21.57], [8.277, 9.752, 12.961], [5.017, 0.828, 22.056], [10.267, 8.74, 23.144], [1.515, 0.825, 22.044], [10.256, 2.24, 21.565], [1.245, 3.725, 16.581], [5.283, 8.491, 15.779], [8.711, 8.9, 19.641], [8.515, 2.198, 23.528], [5.017, 6.076, 22.055], [9.476, 1.506, 15.071], [3.268, 8.739, 23.148], [6.777, 7.492, 21.57], [3.271, 7.485, 21.566], [3.269, 10.209, 21.758], [5.011, 4.637, 23.586], [3.566, 2.386, 15.455], [1.306, 8.78, 18.518], [1.516, 7.443, 23.514], [4.381, 8.798, 19.386], [1.583, 8.959, 16.417], [6.928, 8.15, 19.513], [8.527, 7.448, 23.527], [6.766, 4.964, 21.773], [4.288, 6.109, 15.028], [8.515, 0.832, 22.05], [1.516, 6.071, 22.048], [1.013, 4.842, 18.298], [5.01, 2.194, 23.532], [8.161, 7.649, 15.255], [5.022, 7.444, 23.525], [8.516, 4.642, 23.583], [10.266, 4.958, 21.762], [3.082, 5.116, 18.289], [6.772, 8.741, 23.154], [10.262, 3.488, 23.154], [1.518, 9.885, 23.569], [4.572, 6.529, 12.879], [0.137, 1.305, 17.558], [4.07, 3.581, 19.565], [5.831, 0.083, 12.658], [2.867, 9.42, 12.089], [0.291, 7.631, 15.721], [6.256, 3.309, 18.743], [4.924, 6.042, 19.926], [9.296, 5.31, 15.944], [6.428, 3.932, 15.763], [0.396, 4.462, 14.968], [3.061, 3.406, 12.293], [3.148, 7.463, 17.142], [1.618, 4.232, 13.449], [4.267, 0.131, 14.634], [7.961, 5.106, 17.862], [1.516, 0.246, 15.408], [7.19, 2.135, 15.272], [4.565, 4.544, 12.94], [0.562, 5.324, 11.893]]}, "structure_after_r2SCAN": {"cell_angstrom": [10.5, 10.5, 29.0], "elements": "Si O Si O O O O O O Si O O O O Si Si O Si O Si O O O O Si O Si Si O O Si O O Si Si Si O O O Si O Si O O O Si Si Si Si O O O O O O O O O O O Si Si O O Si O O Si O O O O O O O Hf Hf O O Hf O O O Hf O O Hf O Hf O O Hf O Hf O O Hf Hf O O Hf O O Hf O O O O Hf Hf Hf O O O O O Hf O Hf O O O O O O O O Hf Hf O O O Hf Hf Hf O O O O O O Hf Hf O Mg O Th O O O O O O O Mg Mg O O Th Th O Mg O Th", "tags": "00010100001101010001111001111001111101100101001000011001000111011110001111212111112121212121211111221211212122221112212222211211122122121222122211111111111111111111", "positions_angstrom": [[9.522, 5.212, 6.636], [1.116, 10.161, 7.846], [8.882, 2.516, 6.629], [3.085, 1.466, 12.504], [2.77, 6.05, 5.803], [8.082, 1.876, 17.068], [8.828, 3.955, 5.852], [6.67, 3.954, 9.202], [2.35, 8.626, 5.921], [1.227, 9.735, 6.257], [10.056, 6.136, 13.673], [6.085, 7.979, 12.663], [7.623, 1.512, 6.362], [4.214, 8.198, 10.31], [9.323, 7.994, 6.576], [3.407, 4.455, 9.38], [2.025, 3.406, 5.541], [4.542, 7.228, 9.086], [2.175, 1.933, 7.592], [2.239, 0.377, 11.681], [8.753, 1.154, 10.689], [0.463, 1.817, 9.471], [0.705, 0.21, 12.138], [5.944, 7.46, 8.268], [6.15, 8.318, 6.888], [5.46, 2.273, 13.756], [6.925, 9.268, 12.279], [10.426, 7.976, 9.635], [2.533, 0.501, 10.034], [8.635, 5.38, 8.004], [1.447, 2.0, 6.134], [7.197, 9.474, 10.658], [6.158, 2.211, 11.086], [9.564, 6.839, 15.078], [9.399, 1.058, 16.496], [9.881, 2.368, 10.534], [1.71, 0.561, 5.414], [4.231, 3.088, 9.642], [6.796, 9.997, 18.178], [3.375, 7.465, 6.372], [9.518, 6.581, 5.793], [6.377, 1.689, 12.57], [7.717, 8.217, 6.468], [4.414, 5.712, 9.645], [3.365, 7.484, 7.997], [2.111, 4.739, 6.517], [4.09, 7.588, 15.594], [8.258, 4.146, 8.979], [6.875, 0.624, 7.528], [3.033, 4.495, 7.813], [9.944, 7.774, 8.082], [3.291, 10.453, 16.928], [10.325, 2.628, 12.058], [5.924, 9.937, 6.98], [8.842, 2.826, 8.227], [9.786, 9.387, 10.071], [4.935, 7.755, 5.916], [0.576, 4.932, 7.016], [10.242, 9.147, 5.887], [1.528, 8.134, 10.024], [8.433, 10.211, 9.939], [5.767, 2.673, 9.615], [5.98, 1.523, 8.52], [9.923, 6.727, 10.488], [2.767, 8.137, 11.096], [9.213, 3.907, 10.294], [9.126, 9.989, 16.429], [1.67, 0.915, 8.744], [10.326, 1.927, 6.257], [8.086, 10.448, 8.373], [2.247, 4.345, 10.492], [2.713, 6.818, 12.011], [3.224, 2.118, 18.094], [8.686, 1.325, 19.756], [1.59, 4.726, 23.422], [2.097, 1.905, 16.438], [8.595, 6.171, 21.892], [1.539, 3.619, 19.547], [5.039, 1.121, 19.71], [10.449, 7.897, 19.298], [3.054, 8.569, 14.76], [1.603, 0.848, 19.797], [6.838, 2.336, 21.416], [10.55, 2.226, 19.353], [1.583, 2.283, 23.36], [10.21, 6.479, 17.995], [3.338, 3.579, 22.998], [6.396, 0.364, 15.438], [6.84, 3.586, 23.003], [9.715, 3.882, 18.486], [5.093, 9.977, 23.419], [7.246, 9.108, 16.263], [10.336, 7.578, 21.401], [4.778, 4.083, 14.716], [7.834, 1.998, 13.153], [7.047, 7.383, 17.595], [6.97, 1.462, 18.809], [9.583, 0.888, 13.08], [6.843, 10.306, 21.606], [8.596, 9.983, 23.417], [3.364, 0.109, 18.931], [3.343, 5.05, 21.607], [1.596, 6.495, 19.762], [3.449, 7.155, 19.055], [10.339, 10.305, 21.595], [8.282, 6.377, 19.744], [3.338, 2.328, 21.411], [8.352, 9.776, 12.953], [5.093, 0.92, 21.897], [10.343, 8.832, 22.985], [1.59, 0.917, 21.884], [10.331, 2.332, 21.405], [1.275, 3.798, 16.458], [5.363, 8.568, 15.618], [8.825, 8.973, 19.49], [8.591, 2.29, 23.368], [5.093, 6.168, 21.895], [9.608, 1.696, 14.994], [3.344, 8.831, 22.989], [6.853, 7.584, 21.41], [3.346, 7.577, 21.406], [3.345, 10.302, 21.598], [5.087, 4.729, 23.427], [3.603, 2.481, 15.311], [1.473, 8.914, 18.381], [1.592, 7.535, 23.354], [4.438, 8.892, 19.211], [1.67, 9.028, 16.251], [7.038, 8.239, 19.379], [8.602, 7.54, 23.367], [6.842, 5.056, 21.613], [4.375, 6.17, 14.894], [8.59, 0.924, 21.89], [1.592, 6.163, 21.888], [1.055, 4.945, 18.151], [5.086, 2.286, 23.372], [8.227, 7.715, 15.16], [5.098, 7.536, 23.365], [8.592, 4.734, 23.424], [10.341, 5.05, 21.603], [3.143, 5.192, 18.124], [6.848, 8.833, 22.995], [10.338, 3.58, 22.994], [1.594, 9.977, 23.409], [4.658, 6.543, 12.767], [0.203, 1.384, 17.445], [4.118, 3.654, 19.399], [5.919, 0.098, 12.619], [2.903, 9.435, 12.056], [0.352, 7.71, 15.607], [6.307, 3.399, 18.602], [5.005, 6.12, 19.767], [9.348, 5.382, 15.887], [6.477, 4.022, 15.649], [0.332, 4.422, 14.854], [3.052, 3.417, 12.257], [3.25, 7.543, 16.991], [1.628, 4.262, 13.392], [4.334, 0.188, 14.558], [7.978, 5.184, 17.77], [1.551, 0.31, 15.262], [7.232, 2.227, 15.186], [4.596, 4.563, 12.816], [0.632, 5.429, 11.841]]}, "run_times": ["melt and quench of 2 cells with the learned potential PET-MAD, 64 runs (164 atoms): 2,047 to 6,307 s each on 4 vCPUs (AMD EPYC, Intel Xeon).", "r²SCAN relaxation, 128 runs (164 atoms): 174 to 1,179 s each on 16 vCPUs (AMD EPYC, Intel Xeon).", "HSE06 single point, 4 runs (164 atoms): 700 to 747 s each on 16 vCPUs (AMD EPYC)."]}